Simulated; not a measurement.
{"formula": "C14H19NO2", "space_group": "P2_1", "property": "orbital make-up of the electronic states", "method": {"name": "r²SCAN+rVV10, with Löwdin's projections of the states", "program": "our DFT code", "known_error": "In our tests on 61 crystals, our DFT code and VASP agreed within 0.05 eV on a centre and 1 point on a share nine times in ten, but another choice of orbitals often changes a share by 10 to 60% of itself, and typically moves a centre by 0.1 eV, or by 0.3 for an early metal's d and 0.7 for a metal's p."}, "notes": ["Our DFT code projects the states on free atoms' orbitals, made orthogonal by Löwdin's method, and our own script averages over energy, so counts and shares are approximate.", "A shell's centre is the mean energy of the middle 80% of its filled states, over all its element's atoms, and its marks are the means around their 10% and 90% points. Its count includes its share of the bonds, so a formally empty shell has one too.", "Energies are from the valence-band top, and states are counted down to −12 eV. A shell may have gaps between its marks, so its centre is a mean and needn't be a level. Weight in a distant band can pull a mark far out, and the centre too.", "The shares of the highest filled and the lowest empty state are means over any states that are degenerate with them. Those within 0.3 eV can differ, since a flatter band nearby can outweigh that state.", "The rest of the states lies in shells that aren't named, such as most elements' outer s, or in no orbital, as between the atoms.", "The remaining notes are on the crystal's structure and ground state.", "In a crystal of molecules, the gap in r²SCAN+rVV10 was typically 35 to 45% narrower than by G₀W₀ in our tests."], "caution": "Some of these results are doubtful; see the notes after them.", "values": {"filled_shells": {"C 2p": {"electrons_per_atom": 2.9, "centre_eV": -4.79, "lower_mark_eV": -9.0, "upper_mark_eV": -1.3}, "H 1s": {"electrons_per_atom": 0.7, "centre_eV": -5.47, "lower_mark_eV": -10.1, "upper_mark_eV": -2.8}, "O 2p": {"electrons_per_atom": 4.7, "centre_eV": -3.84, "lower_mark_eV": -8.0, "upper_mark_eV": -1.1}, "N 2p": {"electrons_per_atom": 3.7, "centre_eV": -6.38, "lower_mark_eV": -10.9, "upper_mark_eV": -1.2}}, "shares_within_0.3_eV_of_the_valence_band_top_percent": {"C 2p": 81, "H 1s": 11, "O 2p": 4, "N 2p": 2, "the rest": 1}, "shares_within_0.3_eV_of_the_conduction_band_bottom_percent": {"C 2p": 80, "O 2p": 10, "H 1s": 3, "N 2p": 1, "the rest": 6}, "shares_of_the_highest_filled_state_percent": {"C 2p": 82, "H 1s": 12, "O 2p": 5, "the rest": 1}, "shares_of_the_lowest_empty_state_percent": {"C 2p": 79, "O 2p": 10, "H 1s": 3, "N 2p": 1, "the rest": 6}}, "structure": {"cell": {"a": 8.151, "b": 9.436, "c": 8.677, "beta": 110.59}, "sites": [["C", "2a", 0.023, 0, 0.4123], ["C", "2a", 0.0596, 0.5688, 0.4786], ["C", "2a", 0.1684, 0.6937, 0.2256], ["C", "2a", 0.2009, 0.2144, 0.1407], ["C", "2a", 0.2032, 0.6501, 0.5262], ["C", "2a", 0.2208, 0.0751, 0.0976], ["C", "2a", 0.249, 0.3244, 0.0588], ["C", "2a", 0.3018, 0.6883, 0.7029], ["C", "2a", 0.2834, 0.7063, 0.4059], ["C", "2a", 0.2886, 0.0467, 0.9749], ["C", "2a", 0.3164, 0.298, 0.9352], ["C", "2a", 0.3373, 0.1578, 0.8932], ["C", "2a", 0.4444, 0.2073, 0.6637], ["C", "2a", 0.4638, 0.6338, 0.4393], ["H", "2a", 0.0136, 0.8846, 0.4201], ["H", "2a", -0.0033, 0.5459, 0.3483], ["H", "2a", 0.0389, 0.5293, 0.7169], ["H", "2a", 0.0449, 0.7498, 0.2009], ["H", "2a", 0.1631, 0.025, 0.4513], ["H", "2a", 0.1491, 0.2374, 0.2374], ["H", "2a", 0.1367, 0.5837, 0.1896], ["H", "2a", 0.1844, -0.0123, 0.16], ["H", "2a", 0.2168, 0.6938, 0.7757], ["H", "2a", 0.2353, 0.4331, 0.0922], ["H", "2a", 0.2335, 0.7384, 0.1458], ["H", "2a", 0.367, 0.7906, 0.7104], ["H", "2a", 0.3143, 0.8184, 0.4351], ["H", "2a", 0.3055, 0.9379, 0.9422], ["H", "2a", 0.3518, 0.3839, 0.871], ["H", "2a", 0.4052, 0.6112, 0.7624], ["H", "2a", 0.4272, 0.435, 0.4906], ["H", "2a", 0.4419, 0.0195, 0.7657], ["H", "2a", 0.4542, 0.1517, 0.4314], ["O", "2a", 0.4104, 0.3351, 0.6476], ["O", "2a", 0.4481, 0.4882, 0.4013], ["N", "2a", 0.4099, 0.1224, 0.774]], "relaxed_in": "r²SCAN+rVV10", "starting_structure": "a measured one from the Crystallography Open Database"}, "ground_state": {"method": "r²SCAN+rVV10", "program": "our DFT code", "energy_above_hull_meV_per_atom": 137, "magnetic_order": "none"}, "notes_on_the_results": {"notes": ["What a shell has below the lowest energy that is counted, as in the 2s bands of N, O and F, is left out, so its count can be short. That limit may run through a band here, so the marks and centres of H 1s and N 2p may depend on it.", "The remaining notes are on the crystal's structure and ground state.", "Its volume ends 6% smaller than in the measured structure from which it began. The calculation leaves out thermal and zero-point expansion."]}, "run_times": {"this_property": ["Our DFT code, r²SCAN+rVV10 single point with density of states (72 atoms, 36 k-points, 336-point k-mesh for the density of states): 2.8 min on 16 vCPUs (AMD EPYC)."]}}